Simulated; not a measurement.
{"formula": "Rb2Ni(SO4)2·6H2O", "space_group": "P2_1/c", "property": "magnetic ground state among collinear orders", "method": {"name": "r²SCAN+U (U = 2.4 eV on Ni)", "program": "dft", "known_error": "On oxides and halides with a U in our tests, it told rightly whether a magnet has a net moment or is an antiferromagnet in 158 of 184, missed measured ordered moments by 0.3 μB on average, and gave an order to 10 of 11 that really have none. Its competing phases and elements may have used one too. Put on one zero, their energies agreed within 0.13 meV per atom in nine of ten, but about one magnetic run in fifty ended in another state."}, "notes": ["The moments are spins alone, and a site's is that within a sphere whose radius is about 0.4 of its atom's shortest bond.", "In our tests on oxides of divalent Mn or Ni, the gap in r²SCAN with a U was mostly too narrow, by up to 1.8 eV."], "caution": "Some of these results are doubtful; see the notes after them.", "structure": {"cell": {"a": 6.234, "b": 12.349, "c": 9.077, "beta": 105.95}, "sites": [["Rb", "4e", 0.3477, 0.1513, 0.633], ["Ni", "2a", 0, 0, 0], ["H", "4e", 0.009, 0.6856, 0.645], ["H", "4e", 0.0731, 0.596, 0.772], ["H", "4e", 0.0855, 0.1254, 0.244], ["H", "4e", 0.3159, 0.0922, 0.2129], ["H", "4e", 0.3202, 0.6423, 0.5262], ["H", "4e", 0.3389, 0.557, 0.4046], ["S", "4e", 0.2702, 0.6376, 0.0958], ["O", "4e", 0.0247, 0.1108, 0.8315], ["O", "4e", 0.0576, 0.6761, 0.1222], ["O", "4e", 0.16, 0.1125, 0.1636], ["O", "4e", 0.2252, 0.571, 0.9554], ["O", "4e", 0.2993, 0.5648, 0.5014], ["O", "4e", 0.3944, 0.5704, 0.2278], ["O", "4e", 0.4109, 0.732, 0.0827]], "relaxed_in": "r²SCAN+U (U = 2.4 eV on Ni)", "starting_structure": "a measured one from the Crystallography Open Database"}, "values": {"magnetic_order": "ferromagnetic", "kind_of_order_is_decided_in_this_method": false, "net_moment_μB_per_formula_unit": 2.0, "magnetisation_T": 0.069, "site_moments_μB": {"Ni": 1.73}}, "ground_state": {"method": "r²SCAN+U", "program": "dft", "energy_above_hull_meV_per_atom": 0}, "notes_on_the_results": {"notes": ["The lowest orders that were compared lie within 1 meV per magnetic atom of each other, so in this method the crystal would order only below about 10 K, if at all, unless other pairs of spins couple more strongly.", "The magnetic order is undecided, since the lowest states are too close to rank with confidence. One of them has opposed spins and no net moment, and the values are for another.", "This is the lowest state found from seven collinear starts. With the full k-points, and relaxed only where that promised a gain, the best other state, in which the share of Ni–Ni pairs that are opposed is none at 6.23 Å and all at 7.66 Å, lies within 0.1 meV per Ni of it."]}}